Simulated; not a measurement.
{"formula": "RbAu2SbSe4", "space_group": "I222", "property": "electric field gradients and quadrupole couplings", "method": {"name": "r²SCAN+rVV10", "program": "dft", "known_error": "These runs use's own PAW data, which differ from the ground state's."}, "notes": ["The gradients are for atoms at rest. Vzz is the tensor's principal value of largest size. A coupling is the size of eQVzz/h, for the isotope's tabulated quadrupole moment Q (Stone, IAEA, INDC(NDS)-0833, 2021).", "Spin–orbit coupling is left out, which can move the gradients at and beside Au and Sb. In our tests it moved some heavy elements' by next to nothing, and Bi's in Bi₂Se₃ by over half.", "The remaining notes are on the crystal's structure and ground state.", "Without spin–orbit coupling, a narrow gap in r²SCAN+rVV10 of a compound of Sb, Te, Hg or Tl can be too wide as well as too narrow."], "caution": "Some of these results are doubtful; see the notes after them.", "structure": {"cell": {"a": 6.656, "b": 8.327, "c": 8.848}, "sites": [["Rb", "2a", 0, 0, 0], ["Au", "4j", 0, 0.5, 0.1707], ["Sb", "2c", 0, 0, 0.5], ["Se", "8k", 0.211, 0.1787, 0.333]], "relaxed_in": "r²SCAN+rVV10", "starting_structure": "a calculated one from the Alexandria database"}, "values": {"sites": {"Rb": {"Vzz_1e21_V_per_m2": 1.74, "asymmetry": 0.53, "isotope": "87Rb", "quadrupole_coupling_size_MHz": 5.63, "highest_NQR_line_MHz": 2.94}, "Au": {"Vzz_1e21_V_per_m2": -42.3, "asymmetry": 0.23, "Vzz_axis": "towards a neighbouring Se", "isotope": "197Au", "quadrupole_coupling_size_MHz": 559, "highest_NQR_line_MHz": 282}, "Sb": {"Vzz_1e21_V_per_m2": 1.46, "asymmetry": 0.57, "isotope": "121Sb", "quadrupole_coupling_size_MHz": 19.2, "highest_NQR_line_MHz": 5.46}, "Se": {"Vzz_1e21_V_per_m2": 39.5, "asymmetry": 0.93}}}, "ground_state": {"method": "r²SCAN+rVV10", "program": "dft", "energy_above_hull_meV_per_atom": 63, "magnetic_order": "none"}, "notes_on_the_results": {"notes": ["By Löwdin's projections in the DFT code, Au's d orbitals hold 9.72 electrons, and dxy + dx²−y² − (dxz + dyz)/2 − dz² is +0.20, with z along the axis of Vzz. These counts move charge from anions to cations, so they compare only between sites with like neighbours, and to about 0.03 electron. A positive imbalance makes Vzz more positive, but uneven p orbitals, which aren't counted, often outweigh it.", "The gradient at Au is less sure than the known error says. Those of linear gold(I) were 11 to 38% too small, and those of square-planar gold(III) up to 1.9 mm/s off, most of all where the measured one is near zero.", "Where the asymmetry is near 1, Vzz's sign and axis say little."]}, "run_times": {"this_property": ["r²SCAN+rVV10 single point with electric field gradients (8 atoms, 192 k-points): 18 s on 4 vCPUs (Intel Xeon).", "r²SCAN+rVV10 single point (8 atoms, 192 k-points): 51 s on 4 vCPUs (Intel Xeon).", "Together these used 4.6 vCPU-minutes."]}}